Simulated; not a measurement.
{"formula": "Ca8PdAg2", "space_group": "C2/m", "property": "electric field gradients and quadrupole couplings", "method": {"name": "r²SCAN", "program": "our DFT code", "known_error": "In our tests on 74 crystals, 83 quadrupole couplings of various elements lay typically 10% from the measured ones, and within 25% four times in five, though small ones can be far off."}, "notes": ["The gradients are for atoms at rest. Vzz is the tensor's principal value of largest size. A coupling is the size of eQVzz/h, for the isotope's tabulated quadrupole moment Q (Stone, IAEA, INDC(NDS)-0833, 2021). A site's number counts its element's sites in the structure's order.", "The gradient at Pd is what is left of large parts that cancel. In our repeats of gradients over 0.3 × 10²¹ V/m² that passed our other checks, our DFT code's and VASP's sizes differed by over a quarter at 3 of 36 sites of Pd and 12 of 55 of Pt."], "caution": "Some of these results are doubtful; see the notes after them.", "structure": {"cell": {"a": 19.052, "b": 5.205, "c": 7.244, "beta": 106.3}, "sites": [["Ca", "4i", 0.0902, 0, 0.4282], ["Ca", "4i", 0.1607, 0, 0.9666], ["Ca", "4i", 0.291, 0, 0.6828], ["Ca", "4i", 0.4681, 0, 0.1982], ["Pd", "2a", 0, 0, 0], ["Ag", "4i", 0.3146, 0, 0.2822]], "relaxed_in": "r²SCAN", "starting_structure": "a calculated one from the Alexandria database"}, "values": {"sites": {"Ca1": {"Vzz_1e21_V_per_m2": -2.11, "asymmetry": 0.11, "Vzz_axis": "towards a neighbouring Pd", "isotope": "43Ca", "quadrupole_coupling_size_MHz": 2.09, "highest_NQR_line_MHz": 0.446}, "Ca2": {"Vzz_1e21_V_per_m2": -1.49, "asymmetry": 0.34, "Vzz_axis": "along a (towards a neighbouring Pd)", "isotope": "43Ca", "quadrupole_coupling_size_MHz": 1.47, "highest_NQR_line_MHz": 0.311}, "Ca3": {"Vzz_1e21_V_per_m2": -0.38, "asymmetry": 0.19, "Vzz_axis": "towards a neighbouring Ag", "isotope": "43Ca", "quadrupole_coupling_size_MHz": 0.378, "highest_NQR_line_MHz": 0.081}, "Ca4": {"Vzz_1e21_V_per_m2": 1.34, "asymmetry": 0.18, "Vzz_axis": "at 81° to its shortest bond (to Pd)", "isotope": "43Ca", "quadrupole_coupling_size_MHz": 1.32, "highest_NQR_line_MHz": 0.282}, "Pd": {"Vzz_1e21_V_per_m2": -1.85, "asymmetry": 0.98, "isotope": "105Pd", "quadrupole_coupling_size_MHz": 29.5, "highest_NQR_line_MHz": 7.84}, "Ag": {"Vzz_1e21_V_per_m2": 0.62, "asymmetry": 0.81}}}, "ground_state": {"method": "r²SCAN", "program": "our DFT code", "energy_above_hull_meV_per_atom": 62, "magnetic_order": "none"}, "notes_on_the_results": {"notes": ["At Ca3, a coarser mesh of k-points changes the gradient by 6%.", "At Pd and Ag, a coarser mesh of k-points may change the gradient by up to a quarter, or by 0.04 × 10²¹ V/m² where it is small.", "Where the asymmetry is near 1, Vzz's sign and axis say little."]}, "run_times": {"this_property": ["Our DFT code, r²SCAN single point with electric field gradients, 2 runs (11 atoms): 14 s (280 k-points) and 22 s (576 k-points) on 16 vCPUs (AMD EPYC)."]}}